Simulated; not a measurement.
{"formula": "C12H14O4Zn", "space_group": "Cc", "property": "effective masses", "method": {"name": "r²SCAN+rVV10 without spin–orbit coupling or phonons, as the bare bands' conductivity masses, averaged over each edge's carriers at 300 K", "program": "The DFT code and BoltzTraP2 26.3.1"}, "notes": ["A carrier's mass is the harmonic mean over directions.", "The distance to the next band is the least at one k-point, among the states within 0.1 eV of the edge.", "Values are capped at 50 mₑ. A heavier mass is only rough, and the interpolation's noise can make it far too light.", "Coordinates of k are in the reciprocal axes of the conventional cell.", "The remaining notes are on the crystal's structure and ground state.", "The gap in r²SCAN+rVV10 is typically 20 to 30% too narrow, by our tests."], "caution": "Some of these results are doubtful; see the notes after them.", "structure": {"cell": {"a": 7.807, "b": 19.938, "c": 6.662, "beta": 90.83}, "sites": [["Zn", "4a", 0.0046, 0.0373, -0.0145], ["H", "4a", -0.0027, 0.4089, 0.3784], ["H", "4a", 0.0252, 0.2289, 0.2114], ["H", "4a", 0.0628, 0.4462, 0.8331], ["H", "4a", 0.0695, 0.2385, 0.8435], ["H", "4a", 0.1283, 0.3366, 0.3834], ["H", "4a", 0.1414, 0.1673, 0.571], ["H", "4a", 0.213, 0.0931, 0.691], ["H", "4a", 0.249, 0.3424, 0.8436], ["H", "4a", 0.2783, 0.298, 0.0713], ["H", "4a", 0.2919, 0.2074, 0.2574], ["H", "4a", 0.3181, 0.1934, 0.8749], ["H", "4a", 0.3287, 0.2713, 0.5789], ["H", "4a", 0.4635, 0.1611, 0.1594], ["H", "4a", 0.4578, 0.0265, 0.5512], ["C", "4a", 0.0286, 0.2827, 0.9278], ["C", "4a", 0.0369, 0.365, 0.2912], ["C", "4a", 0.1261, 0.3884, 0.0994], ["C", "4a", 0.1849, 0.3261, 0.9806], ["C", "4a", 0.2134, 0.0737, 0.2968], ["C", "4a", 0.2552, 0.1374, 0.6089], ["C", "4a", 0.2845, 0.429, 0.1544], ["C", "4a", 0.3436, 0.1147, 0.4139], ["C", "4a", 0.3813, 0.1783, 0.7367], ["C", "4a", 0.4028, 0.1767, 0.2985], ["C", "4a", 0.4393, 0.24, 0.6194], ["C", "4a", 0.4998, 0.071, 0.4696], ["O", "4a", 0.1379, 0.0998, 0.1464], ["O", "4a", 0.1834, 0.0145, 0.3551], ["O", "4a", 0.3121, 0.482, 0.0552], ["O", "4a", 0.3803, 0.4065, 0.2929]], "relaxed_in": "r²SCAN+rVV10", "starting_structure": "a measured one from the Crystallography Open Database"}, "values": {"electron_mass_mₑ": 4.8, "electron_masses_by_direction_mₑ": {"at 17° from [101]": 2.2, "at 23° from c": 6.3, "along b": "over 50"}, "electron_mass_within_layers_mₑ": 3.2, "electron_density_of_states_mass_mₑ": 5.4, "effective_density_of_conduction_states_at_300_K_per_cm3": 3.1e+20, "conduction_bottom_at": "Γ", "distance_to_the_next_conduction_band_eV": 0.07, "hole_mass_mₑ": 4.1, "hole_masses_by_direction_mₑ": {"at 7° from [101]": 1.9, "along b": 5.0, "at 16° from [10−1]": "over 50"}, "hole_mass_within_layers_mₑ": 3.8, "hole_density_of_states_mass_mₑ": 10, "effective_density_of_valence_states_at_300_K_per_cm3": 8.5e+20, "valence_top_at": "near k = (0.22, 0.01, −0.32)", "distance_to_the_next_valence_band_eV": 0.0}, "ground_state": {"method": "r²SCAN+rVV10", "program": "dft", "energy_above_hull_meV_per_atom": 95, "magnetic_order": "none"}, "notes_on_the_results": {"notes": ["Electrons, whose edge lies at Γ: 2.18 mₑ at 17° from [101], 6.26 at 23° from c and 220 along b, with a harmonic mean of 4.81. Within the layers the mass runs from 2.18 mₑ at 17° from [101] to 6.26 at 23° from c, with a harmonic mean of 3.23. Their density-of-states mass, with all bands and valleys, is 5.38 mₑ. At the edge's own wavevector, the next band lies 0.15 eV higher. Among the states within 0.1 eV of the edge, that vertical distance falls to about 0.07 eV.", "The valence band comes within 0.02 eV of its top at Γ too.", "Holes, whose edge lies at a point near k = (0.22, 0.01, −0.32): 1.95 mₑ at 7° from [101], 5.05 along b and 59 at 16° from [10−1], with a harmonic mean of 4.13. Within the layers the mass runs from 1.95 mₑ at 7° from [101] to 59 at 16° from [10−1], with a harmonic mean of 3.79, or 3.76 with the heavier counted as 50. Their band comes within 0.02 eV of that edge at Γ, where the gap counts as direct. Their density-of-states mass, with all bands and valleys, is 10.5 mₑ. At the edge's own wavevector, the next band lies 0.02 eV lower. Among the states within 0.1 eV of the edge, that vertical distance falls to zero."], "on_the_method": {"known_error": "We have no test on bands as narrow as its electrons' and holes', whose masses depend strongly on the functional, and whose real carriers often hop as small polarons."}}, "run_times": {"this_property": ["r²SCAN+rVV10 single point with band energies, 6 runs (62 atoms, 24 k-points): from 16 s (bands at 2 k-points) to 1.9 min (bands at 320 k-points) on 16 vCPUs (AMD EPYC), summing to 7.7 min.", "BoltzTraP2, band interpolation and Boltzmann transport (62 atoms, 10 bands, 522 irreducible k-points): 8 s on 4 vCPUs (AMD EPYC).", "Together these used 2.1 vCPU-hours."]}}